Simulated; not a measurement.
{"material": "amorphous Al₅₈Hf₄₂ oxide", "nominal_atomic_percent": {"Al": 21.4, "Hf": 15.5, "O": 63.1}, "how_its_cells_were_made": "The learned potential PET-MAD-S 1.6 cooled 6 melts of about 102 atoms (starting temperature 3900 to 4500 K) at 86 to 99 K/ps, with its pressure corrected to DFT's, to 45% of their starting temperature, and then to 300 K in a few ps. VASP, in r²SCAN+rVV10 without spin, then relaxed each glass's atoms and volume at 0 K. Springs kept the hot anions from pairing. So fast a quench leaves more disorder than a real glass has, and the composition may really crystallise or unmix.", "cell": "Number 4 of 6. One cell's values scatter about the glass's.", "atoms_in_the_cell": {"Al": 22, "Hf": 16, "O": 65}, "structure": {"method": "A learned potential's quench, last relaxed in r²SCAN+rVV10 by our DFT code.", "cubic_cell_side_angstrom": 10.457, "positions_angstrom": {"Al": [[9.59, 5.47, 1.95], [5.48, 8.83, 6.83], [2.8, 10.16, 5.49], [6.9, 0.64, 1.92], [9.51, 7.43, 4.12], [10.12, 8.48, 1.32], [2.22, 7.29, 2.85], [4.58, 5.92, 2.37], [6.34, 1.99, 5.42], [5.01, 2.87, 0.77], [7.6, 1.71, 9.48], [1.21, 3.02, 2.51], [6.65, 4.05, 7.68], [5.0, 9.04, 3.7], [9.58, 1.02, 1.02], [9.36, 6.59, 9.79], [7.18, 8.03, 2.07], [2.84, 2.66, 9.11], [10.45, 10.12, 3.62], [4.16, 1.6, 3.43], [8.79, 2.76, 3.58], [3.79, 3.37, 6.08]], "Hf": [[2.39, 0.72, 0.83], [8.37, 6.84, 6.85], [0.67, 1.99, 5.59], [7.49, 9.06, 9.32], [9.95, 3.3, 8.47], [8.64, 10.38, 6.2], [3.83, 6.72, 5.36], [6.42, 6.01, 0.02], [3.6, 8.66, 9.58], [0.85, 0.23, 8.35], [0.85, 5.12, 5.16], [6.99, 5.17, 4.22], [3.9, 5.77, 8.32], [5.05, 0.99, 8.16], [1.63, 5.47, 0.12], [1.17, 7.67, 7.3]], "O": [[9.44, 1.2, 4.56], [10.34, 3.89, 6.56], [0.64, 1.63, 1.65], [4.6, 6.89, 9.97], [10.38, 6.0, 3.49], [1.4, 0.39, 4.37], [9.59, 10.05, 2.03], [5.88, 2.12, 9.87], [7.31, 5.15, 6.46], [9.84, 1.39, 7.14], [3.32, 0.67, 9.34], [8.39, 4.48, 2.92], [3.32, 2.58, 0.36], [6.31, 6.52, 2.3], [0.64, 4.36, 1.55], [7.36, 8.65, 7.03], [7.39, 0.47, 8.19], [7.6, 6.82, 8.84], [2.89, 6.11, 1.61], [7.92, 6.84, 4.76], [9.44, 9.13, 4.71], [2.23, 6.97, 9.18], [9.96, 6.84, 8.14], [0.21, 6.81, 0.76], [2.34, 6.06, 4.15], [4.97, 5.34, 4.03], [2.18, 5.98, 6.7], [4.71, 2.43, 4.86], [5.39, 9.38, 8.77], [3.76, 2.54, 7.64], [7.95, 3.36, 8.64], [7.38, 3.13, 4.64], [10.25, 6.86, 5.77], [2.77, 2.26, 2.72], [10.12, 9.33, 7.38], [2.19, 3.44, 5.41], [8.38, 5.67, 0.56], [5.41, 1.66, 2.12], [6.11, 2.51, 7.05], [9.32, 1.78, 9.91], [0.95, 8.51, 2.73], [6.93, 0.4, 5.32], [4.4, 7.49, 7.34], [4.45, 10.32, 6.59], [6.66, 8.09, 0.41], [1.94, 0.8, 6.67], [9.21, 8.47, 10.18], [3.97, 7.68, 3.17], [3.33, 9.43, 0.93], [8.26, 1.79, 2.16], [1.17, 2.24, 8.92], [6.43, 9.52, 2.72], [5.67, 4.85, 8.89], [2.44, 8.42, 5.61], [0.14, 3.29, 3.91], [3.96, 10.41, 3.99], [5.24, 4.57, 1.2], [2.72, 4.43, 9.23], [4.47, 4.94, 6.48], [7.46, 0.22, 0.29], [0.84, 10.29, 10.38], [5.38, 8.17, 5.17], [10.39, 4.89, 9.51], [2.17, 9.16, 8.22], [8.84, 7.64, 2.41]]}}, "density": {"method": "The volume that VASP's r²SCAN+rVV10 gave after the learned potential's quench.", "known_error": "It was 4% from the measured density (root mean square) in 45 oxide glasses and dense films.", "g_per_cm3": 6.52}, "thermal_conductivity": {"method": "Calculated by the harmonic theory of Allen and Feldman, in r²SCAN+rVV10 without spin, by our plane-wave PAW DFT code. That relaxed the cell's atoms again at its volume, to 0.003 eV/Å, and found its force constants by perturbation theory, at 500 eV and Γ. They were interpolated to 4×4×4 wavevectors, with the long-ranged forces of the Born charges. A mode's diffusivity sums its couplings to the others by the heat flux, and we gave that sum's delta function a Gaussian's standard deviation of 1.3 meV, which is four spacings of the lower half of the modes. The modes have Bose–Einstein statistics, and the structure is frozen at every temperature. Anharmonicity, the long free paths of sound waves, any electrons' heat and a film's interfaces are left out.", "known_error": "It usually reads low, and it failed its check on films. For about 55 bulk oxide glasses at room temperature, it gave a median 0.8 of the measured value, and 0.65 to 1.1 for eight in ten. About a quarter of those were measured as diffusivities, which we multiplied by our own heat capacities. For 19 oxide and nitride films the median was 0.8 too, but that range was 0.5 to 1.6, and it predicted the changes between one laboratory's films no better than assuming none. In–Zn and In–Ga–Zn oxides read 0.45 to 0.75, and no oxide of Hf or Zr could be checked. Other temperatures are nearly unchecked, and the cold values can be much lower still, as Si₃N₄'s was at 100 K.", "at_300_k_w_per_m_k": 1.01, "along_x_y_and_z_at_300_k_w_per_m_k": [1.02, 1.04, 0.974], "by_temperature_w_per_m_k": {"100 K": 0.398, "150 K": 0.613, "200 K": 0.785, "250 K": 0.914, "300 K": 1.01, "400 K": 1.13, "500 K": 1.2, "600 K": 1.25}}, "dielectric_response": {"method": "Perturbation theory in r²SCAN+rVV10 by our DFT code, on a shifted 2×2×2 mesh, with the ions' part from the harmonic modes at Γ. One soft mode can dominate that part in a cell.", "known_error": "These weren't themselves checked against measurements. In 356 oxide cells both constants were a median 2% above those of a method in VASP, whose static constant erred by about 25% against measured oxides. That one was 1.6 to 1.8 times too high for five of nine films with much La or Zr, and only 0.4 to 0.6 of the four highest measured constants, those of Nb₂O₅, SrTa₂O₆, LaLuO₃ and a bismuth borate.", "electronic_dielectric_constant": 3.61, "static_dielectric_constant": 14.7, "mean_born_charges_e": {"Al": 2.96, "Hf": 4.64, "O": -2.15}}, "run_times": ["r²SCAN+rVV10 relaxation, perturbation theory with a field and Allen–Feldman sums in our DFT code (103 atoms): 540 s on 16 vCPUs (AMD EPYC)."]}